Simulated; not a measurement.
{"formula": "MgFe2O4", "space_group": "Imma", "property": "the elastic constants, and the bulk, shear and Young's moduli", "method": {"name": "small strains, starting from the crystal as relaxed in LAK", "program": "VASP 6.6.1", "run_in": "LAK", "as_run": ["VASP strained the relaxed crystal, in LAK."], "by_quantity": ["elastic constant C₁₁, elastic constant C₁₂, elastic constant C₁₃, elastic constant C₃₃, elastic constant C₄₄, elastic constant C₆₆: LAK; in the model cell's axes, which needn't be the real crystal's"], "in_general": "The cell is strained slightly along each independent direction, its atoms are relaxed, and the elastic constants are read from the stresses, in the ground state's own method and magnetic order. The moduli are Hill's means for a dense polycrystal at 0 K. They say how a perfect crystal gives at first, and nothing of when it yields or breaks. Our DFT code, VASP or ABINIT gives the forces and stresses, and our own scripts fit the constants to them. Outside our DFT code they also relax the atoms, and they correct VASP's stress for its cutoff.", "caveats": ["The real crystal is a cubic spinel that is mostly inverse, with Mg and Fe mixed on the octahedral sites. This is an ordered model of the wholly inverse one, in Imma, whose a and b axes lie at 45° to the cube's."]}, "notes": ["VASP strained the relaxed crystal, in LAK."], "values": {"bulk_modulus_in_GPa": 181, "shear_modulus_in_GPa": 86, "Young's_modulus_in_GPa": 222}, "structure": {"cell": {"a": 5.937, "b": 5.956, "c": 8.383}, "sites": [["Mg", "4a", 0, 0, 0], ["Fe", "4c", 0.25, 0.25, 0.25], ["Fe", "4e", 0, 0.25, 0.6203], ["O", "8h", 0, 0.0129, 0.2481], ["O", "8i", 0.2403, 0.25, 0.0119]], "relaxed_in": "LAK", "starting_structure": "a guess, made by putting its elements into the structure of NiFe2O4 from the Materials Project"}, "notes_on_the_results": {"notes": ["Elastic constants in GPa (atoms relaxed under strains of about 1%, x along a and y in the plane of a and b): C₁₁ = 304, C₁₂ = 101, C₁₃ = 132, C₂₂ = 302, C₂₃ = 141, C₃₃ = 271, C₄₄ = 103, C₅₅ = 105, C₆₆ = 63.7.", "A polycrystal, by Hill's mean: bulk modulus 181 GPa, shear modulus 85.5 GPa, Young's modulus 222 GPa, Poisson's ratio 0.30."]}, "run_times": {"this_calculation": ["The learned potential PET-OMat, finite-difference Hessian to precondition DFT's relaxation, 7 runs (14 atoms): 10 to 12 s each on 4 vCPUs (AMD EPYC), summing to 78 s.", "VASP, LAK relaxation in a fixed cell for the elastic constants, 7 runs (14 atoms, 5×5×5 k-mesh, spin-polarised): from 6.7 min (2 steps) to 24 min (9 steps) on 16 vCPUs, summing to 2.0 h.", "Together these used 32 vCPU-hours."]}}